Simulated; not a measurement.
{"material": "amorphous Ge₀.₇Al₀.₃O₁.₈₅ on 4H-SiC", "family": "amorphous insulators on GaN and silicon carbide", "design": {"channel": "4H-SiC", "host": "Ge", "guest": "Al", "share": 0.3, "nitrogen": 0}, "what": "one cell of amorphous Ge₀.₇Al₀.₃O₁.₈₅", "formula": "Al12Ge28O74", "method": "Quenched from the melt with the learned potential PET-MAD, which also gave the vibrations, and relaxed with its cell in r²SCAN (our DFT code). The gap with vibrations is from one snapshot, so its difference from the gap at rest is noisy. A gap is at Γ. It passes over one filled level for every 20 anions, and up to as many empty ones that are spread over fewer than ten atoms. The optical permittivity is from r²SCAN in VASP.", "check_against_measurements": {"summary": "Barriers for holes were compared with 18 photoemission values from three groups, mostly of simple oxides on GaN. A change of insulator within one group's values was 0.63 eV off, against 1.03 eV for predicting no change, but among the metal oxides alone it was hardly better than predicting no change. Barriers for electrons failed the same check (1.6 eV off, no better than no change), and oxynitrides, the interface's own dipole and the other properties are unchecked.", "properties": {"barrier for holes": {"bar": "missed, with an error in a change of 0.63 eV, where 0.5 was allowed and predicting no change gives 1.03", "least_change_taken_as_resolved": "0.65 eV"}}, "failed": {"barrier for electrons": "an error in a change of 1.63 eV, against a bar of 0.50 and 1.60 for predicting no change"}}, "known_limit": "Against 12 measured cases on GaN and SiC, ten of this method's conduction edges were within about 0.8 eV, as often high as low. MgO's was about 3 eV too low, and that of an oxide of Al and Ti 1.5 eV too high. So a change in the barrier for electrons between insulators was no better than predicting none.", "caveats": ["By our own rule, a cell is partly crystallised if its cations' strongest Bragg peak is over half a perfect crystal's. Glassy ones have 0.15 to 0.4 of it, and some lie between.", "The hybrid's gaps of these glasses can miss those of real films by about 2 eV either way. Silica's is 9.9 eV against a measured 8.9 (Afanas'ev and Stesmans, 2000), and MgO's barriers on GaN are 2.3 eV for holes and 0.1 for electrons, against a measured 1.2 and 2.8 (Supardan and colleagues, 2019)."], "quench_ps": 14.4, "partly_crystallised": false, "density_g_cm3": 3.194, "optical_permittivity_zz": 2.434, "gap_ev": {"r2scan": 3.554, "hse06": 4.739, "dielectric_dependent_pbe0": 7.205, "dielectric_dependent_pbe0_with_vibrations": 6.832}, "cations": {"Al": {"anions_around": 4.333, "median_bond_angstrom": 1.803}, "Ge": {"anions_around": 4.0, "median_bond_angstrom": 1.751}}, "largest_force_left_ev_angstrom": 0.025, "structure_from_learned_potential": {"lattice_angstrom": [[12.249, 0.0, 0.0], [0.0, 12.249, 0.0], [0.0, 0.0, 12.249]], "sites_fractional": [["O", 0.6531, 0.7039, 0.5829], ["Al", 0.8709, 0.1864, 0.3205], ["O", 0.9172, 0.1565, 0.1824], ["O", 0.9231, 0.0871, 0.9655], ["Ge", 0.9624, 0.6169, 0.6396], ["O", 0.7158, 0.7911, 0.2205], ["Ge", 0.3342, 0.0748, 0.3684], ["O", 0.7769, 0.5298, 0.2403], ["Ge", 0.3856, 0.0897, 0.9477], ["O", 0.6121, 0.8777, 0.9759], ["O", 0.9231, 0.5257, 0.0616], ["Ge", 0.3371, 0.6425, 0.8217], ["O", 0.5209, 0.5171, 0.5415], ["Ge", 0.3919, 0.5657, 0.5836], ["O", 0.336, 0.7245, 0.27], ["O", 0.4956, 0.8941, 0.2254], ["Ge", 0.1186, 0.4397, 0.2105], ["Ge", 0.4936, 0.6071, 0.0134], ["O", 0.3773, 0.5699, 0.9371], ["Ge", 0.4224, 0.6594, 0.3584], ["O", 0.8514, 0.8395, 0.6222], ["O", 0.2222, 0.4295, 0.3083], ["O", 0.9885, 0.6879, 0.5188], ["O", 0.9148, 0.8775, 0.8713], ["O", 0.7814, 0.0817, 0.3438], ["Ge", 0.8793, 0.0161, 0.8534], ["O", 0.3493, 0.7793, 0.8326], ["O", 0.9228, 0.0744, 0.7281], ["Ge", 0.8362, 0.1343, 0.633], ["O", 0.3519, 0.1971, 0.851], ["O", 0.1893, 0.3633, 0.7405], ["Ge", 0.766, 0.7396, 0.6744], ["O", 0.1291, 0.855, 0.8026], ["O", 0.2571, 0.1987, 0.3413], ["O", 0.3503, 0.2671, 0.617], ["O", 0.0567, 0.7011, 0.9665], ["O", 0.4928, 0.8801, 0.5818], ["Al", 0.5415, 0.4228, 0.4293], ["Ge", 0.0562, 0.2003, 0.4965], ["O", 0.148, 0.5252, 0.0984], ["O", 0.7554, 0.0377, 0.5658], ["Ge", 0.7772, 0.9789, 0.4375], ["Ge", 0.2334, 0.3538, 0.6054], ["O", 0.4731, 0.7169, 0.0992], ["Al", 0.5791, 0.8061, 0.507], ["Al", 0.1826, 0.9811, 0.5792], ["Ge", 0.0469, 0.5629, 0.0014], ["O", 0.1282, 0.0667, 0.1488], ["O", 0.5442, 0.7372, 0.3818], ["O", 0.5266, 0.0818, 0.9155], ["O", 0.7151, 0.0701, 0.0687], ["Al", 0.857, 0.0565, 0.0883], ["O", 0.4002, 0.3412, 0.1972], ["O", 0.3002, 0.0046, 0.4923], ["Ge", 0.0216, 0.7853, 0.8543], ["Al", 0.4577, 0.2216, 0.511], ["O", 0.2912, 0.8767, 0.0945], ["O", 0.052, 0.4709, 0.892], ["O", 0.7353, 0.0203, 0.8416], ["Al", 0.4019, 0.9811, 0.5993], ["Al", 0.2651, 0.8908, 0.8129], ["O", 0.0212, 0.18, 0.3528], ["Ge", 0.0625, 0.1744, 0.2024], ["Ge", 0.6802, 0.7604, 0.9343], ["O", 0.7147, 0.7776, 0.7956], ["O", 0.2046, 0.6021, 0.78], ["O", 0.7955, 0.7362, 0.0145], ["O", 0.5392, 0.4977, 0.0883], ["O", 0.0347, 0.498, 0.6577], ["O", 0.5802, 0.2996, 0.5296], ["O", 0.3497, 0.111, 0.0808], ["O", 0.2794, 0.481, 0.5642], ["Ge", 0.3922, 0.8142, 0.1675], ["Al", 0.2617, 0.0117, 0.1364], ["O", 0.6834, 0.4511, 0.6772], ["O", 0.4135, 0.3401, 0.4245], ["O", 0.1247, 0.1094, 0.5747], ["O", 0.8156, 0.6059, 0.6346], ["O", 0.6912, 0.4831, 0.448], ["Ge", 0.6476, 0.0166, 0.9568], ["O", 0.4656, 0.1109, 0.6338], ["Al", 0.5021, 0.4382, 0.2067], ["Al", 0.6708, 0.5501, 0.5765], ["O", 0.8298, 0.3188, 0.3361], ["Ge", 0.8306, 0.7992, 0.141], ["O", 0.3638, 0.668, 0.489], ["Ge", 0.4282, 0.208, 0.7362], ["O", 0.6054, 0.3781, 0.2947], ["O", 0.4706, 0.5273, 0.3244], ["O", 0.0997, 0.3049, 0.1623], ["O", 0.2993, 0.9901, 0.903], ["Ge", 0.6434, 0.3194, 0.6614], ["O", 0.9256, 0.7082, 0.2027], ["O", 0.2964, 0.9855, 0.2727], ["Ge", 0.3211, 0.3246, 0.3108], ["O", 0.7505, 0.2313, 0.6897], ["O", 0.1314, 0.3216, 0.5109], ["O", 0.004, 0.496, 0.2762], ["O", 0.5965, 0.6463, 0.9224], ["Ge", 0.9072, 0.5681, 0.1972], ["O", 0.9622, 0.6906, 0.7609], ["O", 0.6619, 0.8935, 0.4182], ["Al", 0.6065, 0.8377, 0.2877], ["O", 0.8973, 0.9001, 0.4189], ["O", 0.4236, 0.5996, 0.7151], ["Ge", 0.1236, 0.4859, 0.7724], ["O", 0.9162, 0.202, 0.5313], ["O", 0.8875, 0.926, 0.1348], ["O", 0.4605, 0.1207, 0.4116], ["Ge", 0.7407, 0.4235, 0.3252], ["O", 0.0853, 0.885, 0.5535], ["O", 0.5386, 0.2935, 0.7559], ["Ge", 0.9614, 0.8303, 0.5258], ["O", 0.284, 0.9531, 0.6812]]}, "structure_after_r2scan": {"lattice_angstrom": [[11.981, -0.031, -0.374], [-0.031, 12.34, 0.246], [-0.374, 0.246, 12.469]], "sites_fractional": [["O", 0.6447, 0.704, 0.5809], ["Al", 0.8624, 0.1904, 0.3096], ["O", 0.9188, 0.1579, 0.1831], ["O", 0.9363, 0.0812, 0.9664], ["Ge", 0.9612, 0.624, 0.6429], ["O", 0.7282, 0.8007, 0.2296], ["Ge", 0.3332, 0.0777, 0.3746], ["O", 0.7726, 0.5327, 0.2363], ["Ge", 0.3917, 0.0784, 0.9438], ["O", 0.6048, 0.8831, 0.9607], ["O", 0.9184, 0.5289, 0.056], ["Ge", 0.3441, 0.6271, 0.8038], ["O", 0.5259, 0.5137, 0.5379], ["Ge", 0.3945, 0.5598, 0.5734], ["O", 0.3331, 0.7107, 0.2518], ["O", 0.4992, 0.8654, 0.1905], ["Ge", 0.117, 0.4407, 0.2138], ["Ge", 0.4786, 0.6119, 0.0093], ["O", 0.3852, 0.5477, 0.9177], ["Ge", 0.4202, 0.6569, 0.3529], ["O", 0.836, 0.8445, 0.6212], ["O", 0.222, 0.4318, 0.3167], ["O", 0.9741, 0.6981, 0.522], ["O", 0.9246, 0.876, 0.87], ["O", 0.7677, 0.0916, 0.3385], ["Ge", 0.887, 0.0135, 0.8555], ["O", 0.3653, 0.7621, 0.7975], ["O", 0.9248, 0.068, 0.7291], ["Ge", 0.8322, 0.1337, 0.6353], ["O", 0.3418, 0.1755, 0.8387], ["O", 0.1922, 0.3658, 0.7401], ["Ge", 0.7574, 0.7414, 0.6776], ["O", 0.1476, 0.8588, 0.819], ["O", 0.2506, 0.1991, 0.3423], ["O", 0.3496, 0.268, 0.6201], ["O", 0.0634, 0.6958, 0.9648], ["O", 0.4939, 0.885, 0.57], ["Al", 0.5462, 0.4195, 0.4342], ["Ge", 0.0479, 0.2023, 0.5034], ["O", 0.1498, 0.5206, 0.1007], ["O", 0.7434, 0.0472, 0.5607], ["Ge", 0.7659, 0.9914, 0.4365], ["Ge", 0.2312, 0.3566, 0.6077], ["O", 0.3997, 0.7208, 0.0423], ["Al", 0.5741, 0.8089, 0.4985], ["Al", 0.1811, 0.9828, 0.5857], ["Ge", 0.0464, 0.5591, 0.9992], ["O", 0.1323, 0.0709, 0.1765], ["O", 0.5423, 0.7389, 0.3757], ["O", 0.5362, 0.1016, 0.9253], ["O", 0.7286, 0.0589, 0.066], ["Al", 0.8739, 0.0537, 0.0881], ["O", 0.3916, 0.3443, 0.2034], ["O", 0.2901, 0.0037, 0.4911], ["Ge", 0.0343, 0.7873, 0.8548], ["Al", 0.4591, 0.2225, 0.522], ["O", 0.2627, 0.8845, 0.1054], ["O", 0.0547, 0.4699, 0.893], ["O", 0.7392, 0.0191, 0.8419], ["Al", 0.406, 0.9842, 0.597], ["Al", 0.2891, 0.8787, 0.8084], ["O", 0.0137, 0.1809, 0.3611], ["Ge", 0.0665, 0.1781, 0.2216], ["Ge", 0.6771, 0.7667, 0.9343], ["O", 0.7117, 0.7677, 0.7984], ["O", 0.2022, 0.5995, 0.7686], ["O", 0.7955, 0.7512, 0.0211], ["O", 0.5271, 0.5231, 0.1097], ["O", 0.0243, 0.4994, 0.6611], ["O", 0.5851, 0.2999, 0.5386], ["O", 0.334, 0.1075, 0.0606], ["O", 0.2766, 0.4788, 0.5528], ["Ge", 0.3742, 0.8048, 0.1468], ["Al", 0.2624, 0.018, 0.1446], ["O", 0.6914, 0.4494, 0.6806], ["O", 0.4148, 0.3371, 0.4291], ["O", 0.124, 0.1103, 0.5802], ["O", 0.8117, 0.6109, 0.6433], ["O", 0.7004, 0.4832, 0.4518], ["Ge", 0.6535, 0.0184, 0.9526], ["O", 0.4691, 0.1113, 0.6405], ["Al", 0.4936, 0.4438, 0.2152], ["Al", 0.6764, 0.5491, 0.5775], ["O", 0.8314, 0.3229, 0.3305], ["Ge", 0.8382, 0.8055, 0.1473], ["O", 0.3662, 0.667, 0.48], ["Ge", 0.4298, 0.2025, 0.7395], ["O", 0.6034, 0.3814, 0.3027], ["O", 0.4667, 0.525, 0.3303], ["O", 0.0989, 0.3064, 0.1724], ["O", 0.3606, 0.9524, 0.9024], ["Ge", 0.6479, 0.319, 0.6714], ["O", 0.9316, 0.7046, 0.2018], ["O", 0.3364, 0.9987, 0.2695], ["Ge", 0.3182, 0.3256, 0.3163], ["O", 0.7554, 0.2268, 0.7003], ["O", 0.1231, 0.3234, 0.5146], ["O", 0.0015, 0.4934, 0.2715], ["O", 0.5938, 0.6521, 0.9385], ["Ge", 0.9033, 0.5684, 0.1888], ["O", 0.9721, 0.7016, 0.7558], ["O", 0.6539, 0.899, 0.41], ["Al", 0.6077, 0.8348, 0.2809], ["O", 0.8934, 0.9206, 0.4297], ["O", 0.4273, 0.5762, 0.7065], ["Ge", 0.1215, 0.4824, 0.7742], ["O", 0.9089, 0.2056, 0.5377], ["O", 0.908, 0.9261, 0.1429], ["O", 0.4598, 0.1205, 0.4311], ["Ge", 0.7428, 0.4297, 0.329], ["O", 0.0804, 0.885, 0.5764], ["O", 0.5408, 0.291, 0.7598], ["Ge", 0.9514, 0.839, 0.5362], ["O", 0.2937, 0.9549, 0.6823]]}, "run_times": ["r²SCAN and HSE06 on the channel's crystal in our DFT code (8 atoms): 8 s on 16 vCPUs (Intel Xeon).", "melt, quench and vibrations of the glass with PET-MAD, 6 runs (114 atoms): 1,152 to 2,386 s each on 4 vCPUs (AMD EPYC, Intel Xeon).", "r²SCAN relaxation of the glass in our DFT code, 6 runs (114 atoms): 178 to 1,010 s each on 16 vCPUs (Intel Xeon).", "levels of the glass in our DFT code, once with HSE06 and twice with dielectric-dependent PBE0, 6 runs (114 atoms): 486 to 1,150 s each on 16 vCPUs (AMD EPYC, Intel Xeon).", "melt and quench of the insulator on the channel with PET-MAD, 10 runs (294 atoms): 722 to 1,691 s each on 16 vCPUs (AMD EPYC, Intel Xeon).", "r²SCAN relaxation of the stack in our DFT code, 10 runs (390 atoms): 276 to 544 s each on 16 vCPUs (Intel Xeon)."]}